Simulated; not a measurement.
{"formula": "SrZnAs2", "space_group": "Pnma", "property": "relaxed structure and formation energy", "method": {"name": "r²SCAN", "program": "dft", "known_error": "On compounds other than oxides and halides in our tests, it missed measured formation enthalpies by 0.06 eV per atom and volumes by 1.6% on average. Its competing phases and elements may have used any of our builds. Put on one zero, their energies agreed within 0.13 meV per atom in nine of ten, but about one magnetic run in fifty ended in another state."}, "notes": ["A learned potential took the relaxation's first steps, and DFT finished it. No distortion of lower symmetry was looked for, except any that an order of spins or orbitals brings, so the crystal may be unstable against one.", "The hull is built from a list of measured and predicted phases of these elements, in the same method. Most of those were relaxed by a learned potential and then loosely by DFT, which in a few left the potential's cell as it was.", "A label such as As1 counts that element's sites, in the structure's order.", "The formation energy is relative to fcc Sr (ferromagnetic in r²SCAN, unlike the real metal; the moments lower that metal by about 8 meV per Sr atom), hcp Zn and black As (not its usual form).", "Our list of phases has no other structure of this formula, so none was compared."], "caution": "Some of these results are doubtful; see the notes after them.", "values": {"formation_energy_eV_per_atom": -0.835, "energy_above_hull_meV_per_atom": 23, "cohesive_energy_eV_per_atom": 3.09, "band_gap_eV": 0.0, "states_at_fermi_level_per_eV_per_atom": 0.06, "unenhanced_sommerfeld_coefficient_mJ_per_K2_per_mol_of_atoms": 0.14, "density_g_per_cm3": 5.44, "volume_Å3_per_atom": 23.13, "magnetic_order": "none", "dimensions_of_bonding": 3, "is_polar": false, "nearest_neighbours_Å": {"Zn–As": 2.54, "As–As": 2.57, "Sr–As": 3.14}, "neighbours": {"Sr": "8 As at 3.14 to 3.27 Å", "Zn": "4 As (2 at 2.54 and 2 at 2.58 Å) and 4 Zn at 2.89 Å [ZnAs₄ tetrahedron, angles 105 to 111°]", "As1": "2 As at 2.57 Å (103° apart) and 4 Sr (1 at 3.14, 1 at 3.21 and 2 at 3.25 Å)", "As2": "4 Zn (2 at 2.54 and 2 at 2.58 Å) and 4 Sr at 3.27 Å"}, "shortest_distances_of_other_pairs_Å": {"Sr–Zn": 3.68}, "lowest_mixture_of_other_formulas": [{"formula": "SrZn2As2", "space_group": "P-3m1", "share_of_atoms": 0.625, "formation_energy_eV_per_atom": -0.815, "structure_is_from": "the Materials Project"}, {"formula": "SrAs3", "space_group": "C2/m", "share_of_atoms": 0.2, "formation_energy_eV_per_atom": -0.731, "structure_is_from": "the Materials Project"}, {"formula": "Sr3As4", "space_group": "Fdd2", "share_of_atoms": 0.175, "formation_energy_eV_per_atom": -1.151, "structure_is_from": "the Materials Project"}], "energy_above_that_mixture_meV_per_atom": 23}, "structure": {"cell": {"a": 22.167, "b": 4.033, "c": 4.14}, "sites": [["Sr", "4c", 0.111, 0.25, 0.2072], ["Zn", "4c", 0.25, 0.25, 0.7063], ["As", "4c", 0.0024, 0.25, 0.6928], ["As", "4c", 0.3197, 0.25, 0.2065]], "relaxed_in": "r²SCAN", "before_relaxation": {"source": "a guess, made by putting other elements into another crystal's structure, and relaxing or resizing it with learned potentials", "space_group": "Pnma", "cell": {"a": 21.998, "b": 4.041, "c": 4.14}, "sites": [["Sr", "4c", 0.1111, 0.25, 0.2076], ["Zn", "4c", 0.2501, 0.25, 0.7097], ["As", "4c", 0.0019, 0.25, 0.6924], ["As", "4c", 0.3203, 0.25, 0.2096]]}}, "notes_on_the_results": {"notes": ["The states at the Fermi level are averaged over about 0.1 eV. Its bands overlap so little that this average may be what gives it most of them, so they and the Sommerfeld coefficient are only rough.", "Through its 8 As, Sr shares faces with 4 Sr, edges with 4 Sr and 4 Zn, and corners with 4 Sr and 8 Zn. Through its 4 As, Zn shares edges with 4 Sr and 4 Zn, and corners with 8 Sr and 4 Zn (Zn–As–Zn 105 to 106°).", "The relaxed crystal is itself among the listed phases, one built by analogy.", "No moments survive from a start with parallel spins.", "It has no gap, as the valence and conduction bands overlap, by at least 0.20 eV.", "Its bands, in r²SCAN, touch or overlap only slightly, and that functional can close a real gap."]}, "run_times": {"relaxation_and_ground_state": ["The learned potential PET-MAD, first guess at the structure, which DFT may not use (16 atoms): 10 s on 4 vCPUs (AMD EPYC).", "r²SCAN single point, 4 runs (16 atoms): from 13 s (36 k-points, light settings) to 29 s (30 k-points, spin-polarised) on 4 vCPUs, summing to 87 s.", "r²SCAN single point (16 atoms, 192 k-points): 11 s on 16 vCPUs (AMD EPYC).", "r²SCAN relaxation (16 atoms, 50 k-points, 6 steps): 11 s on 16 vCPUs (AMD EPYC).", "r²SCAN single point with band energies, 2 runs (16 atoms, 60 k-points): 22 s (bands at 88 k-points) and 28 s (bands at 412 k-points) on 16 vCPUs.", "r²SCAN single point with band energies, 2 runs (16 atoms, 60 k-points): 21 s (bands at 15 k-points) and 22 s (bands at 8 k-points) on 4 vCPUs (AMD EPYC).", "Together these used 29 vCPU-minutes."]}}